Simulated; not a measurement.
{"formula": "Cs2CuMnS4", "space_group": "Fddd", "property": "relaxed structure and formation energy", "method": {"name": "r²SCAN+rVV10", "program": "dft"}, "notes": ["A learned potential took the relaxation's first steps, and DFT finished it. No distortion of lower symmetry was looked for, except any that an order of spins or orbitals brings, so the crystal may be unstable against one.", "The hull is built from a list of measured and predicted phases of these elements, in the same method. Most of those were relaxed by a learned potential and then loosely by DFT, which in a few left the potential's cell as it was.", "In our tests the cohesive energies of 22 transition metals missed by 0.4 eV per atom on average, and a compound carries its elements' errors in proportion.", "Our list of phases has no other structure of this formula, so none was compared.", "Without a U, the gap in r²SCAN+rVV10 of a compound with moments on an open d shell can be several times too narrow.", "r²SCAN+rVV10 can choose the wrong magnetic order, or give one to a crystal that really has none."], "caution": "Some of these results are doubtful; see the notes after them.", "values": {"formation_energy_eV_per_atom": -0.983, "energy_above_hull_meV_per_atom": 25, "cohesive_energy_eV_per_atom": 3.67, "band_gap_eV": 0.4, "gap_is_direct": false, "least_direct_gap_eV": 0.62, "density_g_per_cm3": 3.8, "volume_Å3_per_atom": 27.97, "magnetic_order": "ferromagnetic", "kind_of_order_is_decided_in_this_method": false, "net_moment_μB_per_formula_unit": 2.0, "dimensions_of_bonding": 3, "is_polar": false, "nearest_neighbours_Å": {"Mn–S": 2.13, "Cu–S": 2.27, "Cs–S": 3.48}, "neighbours": {"Cs": "8 S at 3.48 to 3.67 Å", "Cu": "4 S at 2.27 Å and 2 Mn at 2.77 Å [CuS₄ tetrahedron, angles 98 to 116°]", "Mn": "4 S at 2.13 Å and 2 Cu at 2.77 Å [MnS₄ tetrahedron]", "S": "1 Mn at 2.13 Å, 1 Cu at 2.27 Å (Mn–S–Cu 78°) and 4 Cs at 3.48 to 3.67 Å"}, "lowest_mixture_of_other_formulas": [{"formula": "Cs2Mn3S4", "space_group": "Ibam", "share_of_atoms": 0.375, "formation_energy_eV_per_atom": -1.342, "structure_is_from": "the Materials Project"}, {"formula": "CsCu3S3", "space_group": "Pm-3n", "share_of_atoms": 0.292, "formation_energy_eV_per_atom": -0.623, "structure_is_from": "Alexandria"}, {"formula": "Cs2S3", "space_group": "Cmc2_1", "share_of_atoms": 0.26, "formation_energy_eV_per_atom": -1.021, "structure_is_from": "the Materials Project"}, {"formula": "Cs2S5", "space_group": "P2_12_12_1", "share_of_atoms": 0.073, "formation_energy_eV_per_atom": -0.779, "structure_is_from": "the Materials Project"}], "energy_above_that_mixture_meV_per_atom": 25}, "structure": {"origin_choice": 2, "cell": {"a": 5.533, "b": 13.529, "c": 23.911}, "sites": [["Cs", "16g", 0.125, 0.125, 0.3016], ["Cu", "8a", 0.125, 0.125, 0.125], ["Mn", "8b", 0.125, 0.125, 0.625], ["S", "32h", 0.1055, 0.2854, 0.8245]], "relaxed_in": "r²SCAN+rVV10", "before_relaxation": {"source": "a calculated one from the Alexandria database", "space_group": "Fddd", "origin_choice": 2, "cell": {"a": 5.552, "b": 14.049, "c": 24.587}, "sites": [["Cs", "16g", 0.125, 0.125, 0.3018], ["Cu", "8a", 0.125, 0.125, 0.125], ["Mn", "8b", 0.125, 0.125, 0.625], ["S", "32h", 0.1032, 0.2874, 0.8256]]}}, "notes_on_the_results": {"notes": ["Through its 4 S, Cu shares edges with 2 Mn. Through its 4 S, Mn shares edges with 2 Cu. That count leaves out Cs.", "The formation energy is relative to bcc Cs, fcc Cu, antiferromagnetic δ-Mn (lower in r²SCAN+rVV10 than its usual form) and orthorhombic S₈.", "The relaxed crystal is itself among the listed phases, one from Alexandria.", "The magnetic order is undecided, since the lowest states are too close to rank with confidence.", "The band gap is indirect, from a point near k = (0.51, 0.03, 0.57) to a point near k = (0.05, 1, 1). Both edges of the gap belong to the majority spin. The least direct gap within one spin lies at a point near k = (0.5, 0.04, 0.25). Here k is in the reciprocal axes of the conventional cell."], "on_the_method": {"known_error": "On compounds with a large volume per atom in our tests, it missed measured formation enthalpies by 0.06 eV per atom and volumes by 1.7% on average. Its competing phases and elements may have used any of our builds. Put on one zero, their energies agreed within 0.13 meV per atom in nine of ten, but about one magnetic run in fifty ended in another state."}}, "run_times": {"relaxation_and_ground_state": ["The learned potential PET-OMat, first guess at the structure, which DFT may not use (16 atoms): 12 s on 4 vCPUs (AMD EPYC).", "r²SCAN+rVV10 single point, 2 runs (16 atoms): 22 s (45 k-points, light settings) and 30 s (20 k-points, spin-polarised) on 4 vCPUs (Intel Xeon).", "r²SCAN+rVV10 single point, 17 runs (spin-polarised): from 7 s (16 atoms, 45 k-points, light settings) to 72 s (32 atoms, 48 k-points, light settings) on 16 vCPUs, summing to 8.1 min.", "r²SCAN+rVV10 relaxation (16 atoms, 48 k-points, spin-polarised, 5 steps): 10 s on 16 vCPUs (AMD EPYC).", "r²SCAN+rVV10 single point with band energies, 3 runs (16 atoms, 80 k-points, spin-polarised): from 33 s (bands at 74 k-points) to 58 s (bands at 34 k-points) on 16 vCPUs (Intel Xeon), summing to 2.2 min.", "Together these used 2.9 vCPU-hours."]}}